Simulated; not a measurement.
{"formula": "TaV4Ga3", "space_group": "Immm", "property": "magnetic ordering temperature, exchange couplings and magnons", "method": {"name": "r²SCAN linear response, with a classical Monte Carlo", "program": "The DFT code and UppASD 6.0.2"}, "notes": ["The spins are turned slightly, with all the electrons free to relax, and the energy is mapped on E = −Σ J e·e over pairs of unit vectors, so a positive J favours parallel spins.", "The response is on a k-mesh of 432 points, with 172 empty bands and a smearing of 0.1 eV.", "The model leaves out anisotropy, which can hold a collinear order against a small gain.", "The Curie–Weiss temperature is much rougher than an ordering temperature, and can have the wrong sign where couplings compete.", "A coupling's neighbours are the number of such pairs that an atom of its first site has, on average.", "An element's sites are numbered as they come in the structure.", "The values leave out spin–orbit coupling."], "caution": "Some of these results are doubtful; see the notes after them.", "values": {"neel_temperature_K": null, "mean_field_temperature_K": null, "curie_weiss_temperature_K": 27, "model_keeps_the_order": false, "magnon_bandwidth_meV": null, "mean_spins_with_what_they_induce_μB": {"V2": 0.37}, "chief_couplings": [{"pair": "V2–V2", "distance_Å": 3.46, "neighbours": 2, "spins": "opposed", "J_meV": -1.6}, {"pair": "V2–V2", "distance_Å": 4.1, "neighbours": 1, "spins": "opposed", "J_meV": 1.2}, {"pair": "V2–V2", "distance_Å": 4.11, "neighbours": 2, "spins": "parallel", "J_meV": 3.4}, {"pair": "V2–V2", "distance_Å": 4.79, "neighbours": 2, "spins": "parallel", "J_meV": 1.1}, {"pair": "V2–V2", "distance_Å": 4.79, "neighbours": 2, "spins": "opposed", "J_meV": -0.2}, {"pair": "V2–V2", "distance_Å": 5.37, "neighbours": 2, "spins": "parallel", "J_meV": 12.0}, {"pair": "V2–V2", "distance_Å": 5.37, "neighbours": 4, "spins": "opposed", "J_meV": -2.8}, {"pair": "V2–V2", "distance_Å": 6.85, "neighbours": 4, "spins": "half opposed", "J_meV": -2.1}]}, "structure": {"cell": {"a": 3.458, "b": 4.114, "c": 16.133}, "sites": [["Ta", "2a", 0, 0, 0], ["V", "4i", 0, 0, 0.2421], ["V", "4j", 0.5, 0, 0.127], ["Ga", "2c", 0.5, 0.5, 0], ["Ga", "4j", 0.5, 0, 0.3659]], "relaxed_in": "r²SCAN", "starting_structure": "a calculated one from the Alexandria database"}, "ground_state": {"method": "r²SCAN", "program": "dft", "energy_above_hull_meV_per_atom": 89, "magnetic_order": "antiferromagnetic"}, "notes_on_the_results": {"notes": ["With all its spins parallel, the crystal lies 7.1 meV per spin above this order in r²SCAN, which is far less than in the model. So its spins don't follow the model, and none of these values can be relied on.", "In this calculation it is a metal.", "All of one atom's couplings add up to: V2 +49.5 meV. In such a sum each counts as positive where it favours this order. The model fades them out between 7 and 14 Å, and each sum is of the faded ones, though the chief couplings are given whole. Pairs that the crystal's symmetry relates have different couplings in this order, which no Heisenberg model on a rigid lattice would give. The couplings are therefore averaged, and then add up to: V2 +48.3 meV. In the model, parallel spins lie 21 meV per spin above this order, with the structure held.", "Cooled in UppASD, the model ends in a spiral or canted state, 1.6 meV per spin below this order. That gain is 6.1% of the cooled state's energy. In that state the V2–V2 pairs at 6.85 Å that are parallel in this order have a mean cosine of −0.54, and the V2–V2 pairs at 6.85 Å that are opposed in this order have a mean cosine of −0.46. That is for the averaged couplings. With those that were calculated, a small turn lowers this order's energy.", "In a classical Monte Carlo (UppASD) the cooled state orders at 147 K, against 198 K in mean field. Since that state isn't the collinear order that was calculated, neither of its temperatures is given as a value. Couplings from small turns may not hold so far from the calculated order, so they suggest only that turning some spins would lower it. Moments this small change their size as they turn, which the model leaves out, so the temperatures may be wrong by a factor of two or more.", "The remaining notes are on the crystal's structure and ground state.", "Only some starts reach its moments, and DFT often gives such a metal moments that the real one lacks, so this one's may not be real."]}, "run_times": {"this_property": ["r²SCAN single point (16 atoms, 80 k-points, spin-polarised, light settings): 6 s on 16 vCPUs (AMD EPYC).", "r²SCAN single point with exchange couplings (16 atoms, 432 k-points, spin-polarised): 2.6 h on 16 vCPUs (Intel Xeon).", "UppASD, classical Heisenberg Monte Carlo temperature scan with the model's ground state (4 spins and 396 couplings per cell, supercells of some thousands of spins): 44 s on 16 vCPUs (AMD EPYC).", "Together these used 41 vCPU-hours."]}}